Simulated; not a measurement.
{"formula": "Sc4Ti3O12", "space_group": "P1", "property": "Pockels effect", "method": {"name": "r²SCAN perturbation theory for χ⁽²⁾, the Raman tensors, the Born charges and the vibrations at Γ, in a clamped cell at 0 K and at low optical frequency", "program": "The DFT code, with our own scripts for combining those by Veithen, Gonze and Ghosez's formula", "known_error": "In our tests on ten bulk crystals with gaps over 1.5 eV in r²SCAN, a main entry was typically 16% from the measured one and 0.6 to 1.3 times it, but three or four times off against films of AlN and GaN, and other entries were rougher."}, "notes": ["r is in Voigt's notation, with x along a and y in the plane of a and b. Symmetry gives the entries that aren't listed, and all change sign in the inverted crystal.", "Each largest value is over all polarisations of the light and directions of the field. The field's sense, which isn't given, is the one that makes r positive, and its parts' signs follow that.", "A field E changes the refractive index n by −n³rE/2.", "The electrons' and the ions' parts are given for the six largest entries only.", "The remaining notes are on the crystal's structure and ground state.", "In a wide-gap oxide of Ti, V, Nb, Ta, Mo or W, the gap in r²SCAN is typically 0 to 15% below the measured edge of absorption, by our tests."], "values": {"largest_r_pm_per_V": 9.25, "largest_n3r_pm_per_V": 115, "largest_n3r_over_the_permittivity_along_the_field_pm_per_V": 3.91, "of_the_largest_r": {"light_polarised": "at θ = 83° from z and φ = −24° from x", "field": "at θ = 86° from z and φ = 152° from x", "electrons_part_pm_per_V": 1.1, "ions_part_pm_per_V": 8.16, "clamped_permittivity_along_the_field": 29.3, "vibrations_that_give_most": [{"frequency_cm-1": 108, "part_pm_per_V": 3.23, "kinetic_energy": "51% on Ti, 33% on O and 17% on Sc"}, {"frequency_cm-1": 147, "part_pm_per_V": 1.04, "kinetic_energy": "57% on O, 28% on Sc and 15% on Ti"}, {"frequency_cm-1": 388, "part_pm_per_V": 1.0, "kinetic_energy": "56% on O, 33% on Sc and 11% on Ti"}]}, "r_pm_per_V": {"r11": -7.51, "r31": -3.78, "r21": -3.41, "r62": -3.0, "r12": 2.67, "r33": 2.27, "r61": 1.54, "r51": -0.92, "r53": -0.88, "r13": 0.84, "r43": -0.49, "r32": 0.4, "r42": 0.33, "r41": 0.28, "r63": -0.18, "r23": -0.17, "r52": -0.16, "r22": 0.01}, "electrons_parts_pm_per_V": {"r11": -0.91, "r31": -0.29, "r21": -0.35, "r62": -0.34, "r12": 0.24, "r33": 0.07}, "ions_parts_pm_per_V": {"r11": -6.6, "r31": -3.49, "r21": -3.06, "r62": -2.66, "r12": 2.44, "r33": 2.2}, "refractive_indices_for_light_polarised": {"at θ = 27° from z and φ = 73° from x": 2.276, "at θ = 79° from z and φ = −39° from x": 2.31, "at θ = 65° from z and φ = −134° from x": 2.357}}, "structure": {"cell": {"a": 5.9, "b": 5.964, "c": 6.047, "alpha": 99.46, "beta": 99.46, "gamma": 99.23}, "sites": [["Sc", "1a", 0, 0, 0], ["Sc", "1a", 0.0885, 0.5581, 0.2518], ["Sc", "1a", 0.5379, 0.2988, 0.193], ["Sc", "1a", 0.6964, 0.826, 0.4801], ["Ti", "1a", 0.237, 0.0824, 0.5354], ["Ti", "1a", 0.3799, 0.6953, 0.8724], ["Ti", "1a", 0.7577, 0.3969, 0.7302], ["O", "1a", 0.0671, 0.5955, 0.8984], ["O", "1a", 0.2057, 0.261, 0.2992], ["O", "1a", 0.3012, 0.7737, 0.5581], ["O", "1a", 0.3524, 0.9964, 0.9846], ["O", "1a", 0.4299, 0.3697, 0.7609], ["O", "1a", 0.4641, 0.6295, 0.1807], ["O", "1a", 0.5731, 0.126, 0.4758], ["O", "1a", 0.7016, 0.7491, 0.8108], ["O", "1a", 0.8083, 0.2817, 0.022], ["O", "1a", 0.8169, 0.5037, 0.4577], ["O", "1a", 0.9669, 0.8691, 0.286], ["O", "1a", 0.987, 0.1101, 0.6848]], "relaxed_in": "r²SCAN", "starting_structure": "a calculated one from the Alexandria database"}, "ground_state": {"method": "r²SCAN", "program": "dft", "energy_above_hull_meV_per_atom": 16, "magnetic_order": "none"}, "notes_on_the_results": {"notes": ["The electrons' response keeps r²SCAN's own gap, which is about 3.3 eV on its k-mesh, though a mesh can miss the band edges. The cell is clamped, as above its acoustic resonances, so the part that a piezoelectric strain adds is left out.", "The product n³r is largest for about the same light and field as r.", "The ratio of n³r to the clamped permittivity along the field is largest for about the same light and field as r."]}, "run_times": {"this_property": ["r²SCAN DFPT Raman tensors and χ⁽²⁾ with their ground state (19 atoms, 3×3×3 k-mesh, further k-points of its own for the field's response): 92 s on 16 vCPUs (AMD EPYC).", "r²SCAN DFPT Γ-point phonons, permittivity and Born charges with their ground state (19 atoms, 48 k-points, further k-points of its own for the field's response): 49 s on 16 vCPUs (AMD EPYC).", "Together these used 38 vCPU-minutes."]}}